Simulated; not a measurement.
{"formula": "ZnP2O6", "space_group": "Cc", "property": "spin–orbit splittings at the band edges", "method": {"name": "r²SCAN with spin–orbit coupling", "program": "dft", "known_error": "In our tests on 11 semiconductors with no atom heavier than tellurium, r²SCAN's split-off energies were typically 5% under the measured ones (in Carrier and Wei, arXiv:cond-mat/0403409), while its gaps are usually too narrow, and its spin splittings have had only one test against measurement (Sakano et al., arXiv:1205.3005)."}, "notes": ["The bands, and so the gap, were made self-consistent with spin–orbit coupling, with no atom moved.", "Coordinates of k are in the reciprocal axes of the conventional cell.", "The remaining notes are on the crystal's structure and ground state.", "A real form can lie above another if it is made at high pressure or temperature. DFT can also misrank two forms, as r²SCAN puts rutile above anatase, and hcp Co above bcc.", "The gap in r²SCAN is typically 20 to 30% too narrow, by our tests."], "caution": "The crystal's structure or ground state is in some doubt; see the notes after the results.", "structure": {"cell": {"a": 7.658, "b": 7.628, "c": 16.346, "beta": 92.07}, "sites": [["Zn", "4a", 0, 0.0993, 0], ["Zn", "4a", 0.0896, 0.1937, 0.2155], ["P", "4a", 0.176, 0.2105, 0.7435], ["P", "4a", 0.1893, 0.4806, 0.3554], ["P", "4a", 0.4108, 0.0176, 0.9727], ["P", "4a", 0.4153, 0.2705, 0.108], ["O", "4a", 0.0016, 0.4328, 0.3895], ["O", "4a", 0.0361, 0.3027, 0.6817], ["O", "4a", 0.1177, 0.0316, 0.7657], ["O", "4a", 0.1542, 0.3242, 0.8235], ["O", "4a", 0.2195, 0.3607, 0.2857], ["O", "4a", 0.2204, 0.0371, 0.9563], ["O", "4a", 0.2331, 0.2084, 0.1201], ["O", "4a", 0.3212, 0.4926, 0.4238], ["O", "4a", 0.3515, 0.2314, 0.7088], ["O", "4a", 0.4501, 0.4618, 0.0974], ["O", "4a", 0.478, 0.1515, 0.506], ["O", "4a", 0.4881, 0.1711, 0.0307]], "relaxed_in": "r²SCAN", "starting_structure": "a measured one from the Crystallography Open Database"}, "values": {"r²SCAN_gap_without_the_coupling_eV": 5.65, "r²SCAN_gap_with_the_coupling_eV": 5.65, "valence_top_at": "near k = (0.17, 0, −0.25)", "conduction_bottom_at": "Γ", "valence_spin_splitting_meV": 3, "conduction_spin_splitting_meV": 0, "conduction_spin_splitting_coefficient_α_eV_Å": "under 0.05"}, "ground_state": {"method": "r²SCAN", "program": "dft", "energy_above_hull_meV_per_atom": 15, "magnetic_order": "none"}, "notes_on_the_results": {"notes": ["Without the coupling, neither edge is a threefold level that lies clear of the other bands, so no split-off energy is given.", "Spins at the valence edge: the band's two branches lie 3.2 meV apart. The edge lies 0.164 Å⁻¹ from Γ, where time reversal makes them meet, and 4.0 meV higher than the band there. That is more than the splitting, so the edge has been moved by something else, and no linear coefficient describes it.", "Spins at the conduction edge: the band's two branches lie within 1 meV of each other. Near Γ they have no splitting that is linear in k, or one with a coefficient under 0.05 eV Å.", "The remaining notes are on the crystal's structure and ground state.", "The crystal lies 15 meV per atom above another structure of this formula, a measured one (COD 1007095) in space group C2/c."]}, "run_times": {"this_property": ["r²SCAN+SOC single point with band energies (36 atoms, 18 k-points, with a search for the band edges over many further k-points): 2.4 min on 16 vCPUs (AMD EPYC)."]}}